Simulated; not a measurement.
{"formula": "Ca(OH)Br", "space_group": "P6_3mc", "property": "orbital make-up of the electronic states", "method": {"name": "r²SCAN, with Löwdin's projections of the states", "program": "our DFT code", "known_error": "In our tests on 61 crystals, our DFT code and VASP agreed within 0.05 eV on a centre and 1 point on a share nine times in ten, but another choice of orbitals often changes a share by 10 to 60% of itself, and typically moves a centre by 0.1 eV, or by 0.3 for an early metal's d and 0.7 for a metal's p."}, "notes": ["Our DFT code projects the states on free atoms' orbitals, made orthogonal by Löwdin's method, and our own script averages over energy, so counts and shares are approximate.", "A shell's centre is the mean energy of the middle 80% of its filled states, over all its element's atoms, and its marks are the means around their 10% and 90% points. Its count includes its share of the bonds, so a formally empty shell has one too.", "What a shell has below the lowest energy that is counted, as in the 2s bands of N, O and F, is left out, so its count can be short.", "Energies are from the valence-band top, and states are counted down to −12 eV. A shell may have gaps between its marks, so its centre is a mean and needn't be a level. Weight in a distant band can pull a mark far out, and the centre too.", "The shares of the highest filled and the lowest empty state are means over any states that are degenerate with them. Those within 0.3 eV can differ, since a flatter band nearby can outweigh that state.", "The empty d shell of Ca is projected on for the shares, and not for the counts.", "The d shell of Ca is wide enough to take in part of the neighbours' states, so its weight in the filled states can be too high.", "These states are calculated without spin–orbit coupling, which would split Br 4p.", "The remaining notes are on the crystal's structure and ground state.", "The gap in r²SCAN is typically 20 to 30% too narrow, by our tests."], "caution": "Some of these results are doubtful; see the notes after them.", "values": {"filled_shells": {"O 2p": {"electrons_per_atom": 5.2, "centre_eV": -2.39, "lower_mark_eV": -5.0, "upper_mark_eV": -0.9}, "H 1s": {"electrons_per_atom": 0.3, "centre_eV": -5.01, "lower_mark_eV": -5.1, "upper_mark_eV": -4.5}, "Br 4p": {"electrons_per_atom": 5.7, "centre_eV": -1.2, "lower_mark_eV": -2.2, "upper_mark_eV": -0.4}}, "shares_within_0.3_eV_of_the_valence_band_top_percent": {"Br 4p": 90, "O 2p": 7, "Ca 3d": 2, "the rest": 1}, "shares_within_0.3_eV_of_the_conduction_band_bottom_percent": {"H 1s": 6, "Br 4p": 2, "O 2p": 1, "the rest": 91}, "shares_of_the_highest_filled_state_percent": {"Br 4p": 89, "O 2p": 9, "Ca 3d": 1}, "shares_of_the_lowest_empty_state_percent": {"H 1s": 6, "O 2p": 1, "the rest": 93}}, "structure": {"cell": {"a": 3.928, "c": 10.375}, "sites": [["Ca", "2b", "1/3", "2/3", 0], ["O", "2a", 0, 0, 0.0596], ["H", "2a", 0, 0, 0.1529], ["Br", "2b", "1/3", "2/3", 0.3094]], "relaxed_in": "r²SCAN", "starting_structure": "a calculated one from the Open Quantum Materials Database"}, "ground_state": {"method": "r²SCAN", "program": "our DFT code", "energy_above_hull_meV_per_atom": 0, "magnetic_order": "none"}, "notes_on_the_results": {"notes": ["The rest of the states lies in shells that aren't named, such as most elements' outer s, or in no orbital, as between the atoms. At the conduction-band bottom it is so large that the named shells are a poor description. Most metals' empty p shells aren't projected on, so their neighbours' counts and shares take in part of that weight."]}, "run_times": {"this_property": ["Our DFT code, r²SCAN single point with density of states, 2 runs (8 atoms, 192 k-points, 1,536-point k-mesh for the density of states): 11 to 15 s each on 16 vCPUs (Intel Xeon).", "Of these, the runs added for the analysis of the shells (methods run: r²SCAN) used 2.9 vCPU-minutes.", "Of these, the runs added for the analysis of the band edges (methods run: r²SCAN) used 4.0 vCPU-minutes.", "A calculation may also rest on runs that weren't added for it."]}}